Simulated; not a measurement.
{"formula": "Ba2BiInSe5", "space_group": "Cmc2_1", "property": "pair of antisites", "of": {"defect": "Bi and In on each other's sites", "charge": 0}, "method": {"name": "r²SCAN+rVV10 supercell, relaxed in a fixed cell", "program": "dft", "known_error": "It wasn't checked against measurement; in our tests larger cells changed it by up to 0.52 eV, and may change it by more where the two atoms aren't neighbours or leave their sites."}, "notes": ["Two nearby atoms of unlike elements, from among Ba, Bi and In, were exchanged in a supercell of 90 atoms that repeats every 13.2 Å, and all atoms were relaxed in the fixed cell.", "Only the neutral defect was calculated, though in a crystal with a gap a charged one may cost less.", "An element's sites are numbered in the order in which the structure lists them.", "The values leave out spin–orbit coupling."], "caution": "The crystal's structure or ground state is in some doubt; see the notes after the results.", "structure": {"cell": {"a": 4.325, "b": 19.093, "c": 13.23}, "sites": [["Ba", "4a", 0, 0.1134, 0], ["Ba", "4a", 0, 0.129, 0.3735], ["Bi", "4a", 0, 0.2163, 0.6632], ["In", "4a", 0, 0.442, 0.2438], ["Se", "4a", 0, 0.045, 0.6322], ["Se", "4a", 0, 0.2847, 0.0177], ["Se", "4a", 0, 0.3125, 0.32], ["Se", "4a", 0, 0.3585, 0.6843], ["Se", "4a", 0, 0.4957, 0.914]], "relaxed_in": "r²SCAN+rVV10", "starting_structure": "a measured one from the Crystallography Open Database"}, "values": {"energy_to_exchange_two_nearby_atoms_eV": 0.89}, "ground_state": {"method": "r²SCAN+rVV10", "program": "dft", "energy_above_hull_meV_per_atom": 0, "magnetic_order": "none"}, "notes_on_the_results": {"notes": ["The cheapest pair is Bi–In (3.87 Å), whose exchange takes 0.89 eV.", "The mean distance to the atoms that were nearest to each site goes from 2.92 to 2.81 Å with In on Bi's site (5 Se, which end at 2.64 to 2.93 Å) and from 2.62 to 2.80 Å with Bi on In's site (4 Se, which end at 2.71 to 2.87 Å).", "The crystal's gap in r²SCAN+rVV10 is 1.41 eV, and the swap leaves no level deep in it, and no free electrons or holes. Its filled levels lie up to about 0.1 eV above the valence band.", "A learned potential (PET-OMat) gave DFT its first guesses, and found no other low minimum by pushing the atoms around this pair, leaving aside any in which it goes back. Also relaxed: Ba1–Bi (4.46 Å), 0.40 eV higher; Ba2–Bi (4.60 Å), 0.56 eV higher; Ba1–Bi (4.87 Å), 0.66 eV higher; Ba2–Bi (4.18 Å), 0.79 eV higher. Further pairs were relaxed only with that potential, which puts Ba2–In (4.51 Å) and Ba1–In (4.16 Å) higher, though it can misrank them.", "The remaining notes are on the crystal's structure and ground state.", "Spin–orbit coupling narrows the gap in r²SCAN+rVV10 little, if at all. In our tests on such compounds of Pb, Bi or Po, that gap was typically 20 to 30% narrower than HSE06's, which may itself be too wide."]}, "run_times": {"this_property": ["The learned potential PET-OMat, relaxations of a supercell with an antisite pair (90 atoms, 7 defect positions): 66 s on 16 vCPUs (AMD EPYC).", "r²SCAN+rVV10 relaxation in a fixed cell, 7 runs (90 atoms, 2 k-points): from 24 s (5 steps) to 73 s (9 steps) on 16 vCPUs, summing to 6.6 min.", "r²SCAN+rVV10 single point, 13 runs (90 atoms): from 23 s (2 k-points, spin-polarised) to 71 s (8 k-points) on 16 vCPUs, summing to 9.6 min.", "r²SCAN+rVV10 single point (18 atoms, 40 k-points): 46 s on 4 vCPUs (Intel Xeon).", "Together these used 4.7 vCPU-hours.", "Its runs, timed or not, include those on the perfect crystal."]}}